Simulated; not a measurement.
{"material": "Fddd TiGe₂(010) on Fm-3m Au(111)", "family": "joints between two conductors", "design": {"substrate": "Au", "film": "TiGe2", "fit": 1}, "method": "One abrupt interface between two stoichiometric slabs in vacuum, at 0 K, with the film strained to the substrate. Indices are on the axes of each space group's standard setting. Each crystal was relaxed beforehand in r²SCAN+rVV10 in VASP. The learned potential PET-MAD ranked its faces and endings, and with D3 chose the arrangement, and but for magnetic metals and some other magnets set the film's thinning and inner displacements and each slab's far face, which DFT holds as they are. r²SCAN+rVV10 in our DFT code (PAW, 480 eV, dipole correction) relaxed up to 6 Å on each side of the interface, and the same atoms of each slab alone, for up to three pairs of endings. The values are those of the pair with the highest work of separation less the cost of its two cuts, which is the potential's less what the bare slabs gain in DFT.", "check_against_measurements": {"summary": "The works were compared with published values for 30 pairs. The 6 pairs of solid elements, whose values rest on estimated surface energies, were 0.27 J/m² off (root mean square), but the 24 of a metal on a carbide, nitride or boride, mostly measured as liquid drops and then raised by 28% (the median by which the solid metals' calculated surface energies exceed their liquids' measured surface tensions), were 1.3 J/m² too high on average, and their differences hardly beat predicting none (1.15 against 1.26 J/m²). The work functions of 41 faces, nearly all of elements, were 0.31 eV off, and 0.11 eV too low on average. Works between other compounds, and the distance, are unchecked. About a fifth of the library was added after this comparison: most of its magnets, ordered alloys and semimetals, every crystal of over 24 atoms, and those with Pr, Nd or a noble gas.", "properties": {"work of separation": {"bar": "missed, with an error in a change of 1.18 J/m², against a bar of 0.45 and 1.44 for predicting no change", "least_change_taken_as_resolved": "1.45 J/m²"}, "contact potential": {"bar": "missed, with an error in a change of 0.41 eV, against a bar of 0.30 and 0.82 for predicting no change", "least_change_taken_as_resolved": "0.45 eV"}}}, "warnings": ["Nothing tests how far the two crystals would react in time, or whether this interface could be grown. Other faces, endings or oxygen contents can give very different values."], "substrate": {"formula": "Au", "space_group": "Fm-3m", "lattice_lengths_A": [4.112, 4.112, 4.112], "face": "(111)", "cells_in_the_ending": 1, "outer_planes_before_relaxing": "Au, Au at 2.4 Å", "bare_work_function_eV": 5.28}, "film": {"formula": "TiGe2", "space_group": "Fddd", "lattice_lengths_A": [5.016, 8.589, 8.74], "face": "(010)", "cells_in_the_ending": 1, "outer_planes_before_relaxing": "Ge, Ti at 0.7 Å, Ge at 1.4 Å, Ge at 2.1 Å", "on_the_relaxed_bare_face": "each element's outermost atom lies at a depth of 0.0 Å for Ge and 0.7 Å for Ti", "note": "The lattice lengths are the unstrained crystal's, and the bare levels the strained film's.", "bare_work_function_eV": 4.67}, "fit": "1 cell of TiGe₂(010) on 3 of Au(111), with [10-1] along [1-21], in 22.0 Å² and 33 atoms; the film is strained by +0.4% and −0.2% in the plane and +0.3% along its normal", "values": {"work_of_separation_J_per_m2": 2.31, "shortest_distance_across_A": 2.5, "contact_potential_eV": -0.61}, "standard_errors": {}, "definitions": {"work_of_separation_J_per_m2": "The energy to part the interface into two relaxed slabs, with the film still strained.", "shortest_distance_across_A": "The shortest distance between an atom of the substrate and one of the film.", "contact_potential_eV": "The film's work function less the substrate's, on the bare faces that join."}, "search": ["the learned potential PET-MAD, with D3's dispersion, relaxed 32 placings, and has a work of separation of 2.44 J/m² for this one", "TiGe₂ ends, before relaxing and in one cell of its face, in Ge, Ti at 0.7 Å, Ge at 1.4 Å, Ge at 2.1 Å"], "other_endings": [], "bonding": "shortest distance across 2.50 Å (Ge–Au, the film's atom first); contacts within 1.17 times their covalent radii and 0.7 Å of both atoms' shortest: Ge–Au 22.8 per nm² at 2.50–2.90 Å, Ti–Au 18.2 per nm² at 2.94–3.23 Å", "structure": {"cell_A": [[0.0, 5.036, 0.0], [-4.361, -2.518, 0.0], [0.0, 0.0, 38.4]], "symbols": "Au Au Au Au Au Au Au Au Au Au Au Au Au Au Au Ge Ti Ge Ge Ti Ge Ge Ti Ge Ge Ti Ge Ge Ti Ge Ge Ti Ge", "substrate_atoms": 15, "positions_from_the_learned_potential_A": [[-2.91, 1.68, 7.61], [-2.91, -0.0, 10.04], [-1.45, 0.84, 12.41], [-2.93, 1.7, 14.8], [-2.92, 0.11, 17.1], [-4.36, -0.84, 7.61], [-4.36, 2.51, 10.04], [-2.91, 3.36, 12.41], [-4.36, -0.87, 14.79], [-4.34, 2.52, 17.69], [-1.45, 4.19, 7.61], [-1.45, 2.51, 10.04], [0.0, 3.36, 12.41], [-1.43, -0.82, 14.82], [-1.38, 2.42, 17.09], [-0.0, 2.49, 30.79], [-2.17, 3.77, 30.07], [-2.19, 1.25, 29.59], [-0.0, 0.0, 28.97], [-0.0, 2.52, 28.02], [-2.18, -1.26, 27.35], [-2.18, 1.26, 26.71], [-0.0, -0.0, 25.99], [-0.0, 2.51, 25.26], [-2.18, 3.77, 24.52], [-2.18, 1.26, 23.79], [-0.0, 0.0, 23.16], [-0.0, 2.52, 22.43], [-2.19, -1.26, 21.69], [-2.19, 1.26, 20.93], [-0.01, 0.0, 20.36], [-4.36, 0.0, 19.65], [-2.19, 3.75, 19.03]], "relaxed_positions_A": [[-2.91, 1.68, 7.61], [-2.91, -0.0, 10.04], [-1.45, 0.84, 12.41], [-2.91, 1.7, 14.75], [-2.95, 0.12, 17.07], [-4.36, -0.84, 7.61], [-4.36, 2.51, 10.04], [-2.91, 3.36, 12.41], [-4.34, -0.88, 14.76], [-4.37, 2.51, 17.63], [-1.45, 4.19, 7.61], [-1.45, 2.51, 10.04], [0.0, 3.36, 12.41], [-1.41, -0.82, 14.81], [-1.38, 2.41, 17.05], [-0.02, 2.49, 30.82], [-2.19, 3.76, 30.1], [-2.2, 1.25, 29.62], [-0.02, -0.0, 29.0], [-0.02, 2.52, 28.05], [-2.2, -1.26, 27.38], [-2.2, 1.26, 26.74], [-0.02, -0.01, 26.02], [-0.02, 2.51, 25.29], [-2.2, 3.77, 24.55], [-2.2, 1.25, 23.77], [-0.02, -0.01, 23.16], [-0.02, 2.51, 22.43], [-2.2, -1.27, 21.69], [-2.21, 1.25, 20.95], [-0.03, -0.01, 20.3], [-4.38, -0.01, 19.65], [-2.22, 3.74, 19.0]], "largest_force_eV_per_A": 0.035}, "run_times": ["structure search with the learned potential PET-MAD and D3 (33 atoms): 69 s on 16 vCPUs (AMD EPYC).", "r²SCAN+rVV10 relaxation of a slab in our DFT code, 3 runs (15 to 33 atoms): 23 to 102 s each on 16 vCPUs (AMD EPYC, Intel Xeon).", "r²SCAN+rVV10 single point of a slab in our DFT code, 3 runs (15 to 33 atoms): 18 to 73 s each on 16 vCPUs (AMD EPYC)."]}